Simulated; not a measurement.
{"formula": "Sc4Rh5Zn", "space_group": "P4/mmm", "property": "Bader charges", "method": {"name": "r²SCAN, with Bader's analysis of the density", "program": "our DFT code", "known_error": "In our tests on over 100 crystals, our DFT code's and VASP's mean charges of an element differed by 0.01 e in the median, and by about 0.3 e at most, in perchlorates, where our DFT code's match a calculation with all the electrons."}, "notes": ["Sites are numbered by element in the order of the structure's list, and are given only where an element's atoms differ by 0.05 e or more.", "A Bader charge is not an oxidation state: in a salt it's usually smaller, and in an alloy it also counts how the atoms share the space.", "Our own script averages the atoms' charges, and gives any maximum of the density on a bond between two like atoms of a non-metal or metalloid to those atoms.", "Electrons between the atoms, as in an electride, count as an atom's unless the density has a maximum there."], "structure": {"cell": {"a": 3.182, "c": 15.639}, "sites": [["Sc", "2g", 0, 0, 0.1038], ["Sc", "2g", 0, 0, 0.3117], ["Rh", "1c", 0.5, 0.5, 0], ["Rh", "2h", 0.5, 0.5, 0.2054], ["Rh", "2h", 0.5, 0.5, 0.4097], ["Zn", "1b", 0, 0, 0.5]], "relaxed_in": "r²SCAN", "starting_structure": "a calculated one from the Open Quantum Materials Database"}, "values": {"mean_charges_e": {"Sc": 1.57, "Rh": -1.32, "Zn": 0.33}, "charges_of_unlike_sites_e": {"Rh1": -1.55, "Rh2": -1.53, "Rh3": -1.0}, "mean_basin_volumes_Å3": {"Sc": 9.9, "Rh": 21.4, "Zn": 11.8}}, "ground_state": {"method": "r²SCAN", "program": "our DFT code", "energy_above_hull_meV_per_atom": 16, "magnetic_order": "none"}, "run_times": {"this_property": ["Our DFT code, r²SCAN single point with Bader charges (10 atoms, 576 k-points): 23 s on 4 vCPUs (AMD EPYC)."]}}